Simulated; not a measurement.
{"formula": "Ca2Pt3Sn", "space_group": "R-3m", "property": "orbital make-up of the electronic states", "method": {"name": "r²SCAN, with Löwdin's projections of the states", "program": "our DFT code", "known_error": "In our tests on 61 crystals, our DFT code and VASP agreed within 0.05 eV on a centre and 1 point on a share nine times in ten, but another choice of orbitals often changes a share by 10 to 60% of itself, and typically moves a centre by 0.1 eV, or by 0.3 for an early metal's d and 0.7 for a metal's p."}, "notes": ["Our DFT code projects the states on free atoms' orbitals, made orthogonal by Löwdin's method, and our own script averages over energy, so counts and shares are approximate.", "A shell's centre is the mean energy of the middle 80% of its filled states, over all its element's atoms, and its marks are the means around their 10% and 90% points. Its count includes its share of the bonds, so a formally empty shell has one too.", "Energies are from the Fermi level, and states are counted down to −12 eV, or −17 for Sn 5s and Sn 5p. A shell may have gaps between its marks, so its centre is a mean and needn't be a level. Weight in a distant band can pull a mark far out, and the centre too.", "Densities of states are of both spins, and are converged to about 5%, except beside narrow peaks and in dips. Those at the Fermi level are averaged over about 0.1 eV, so beside a steep edge they take in its tail.", "The rest of the states lies in shells that aren't named, such as most elements' outer s, or in no orbital, as between the atoms. Most metals' empty p shells aren't projected on, so their neighbours' counts and shares take in part of that weight.", "The empty d shell of Ca is projected on for the shares, and not for the counts.", "The d shell of Ca is wide enough to take in part of the neighbours' states, so its weight at the Fermi level can be too high.", "These states are calculated without spin–orbit coupling, which would split Pt 5d and Sn 5p."], "values": {"filled_shells": {"Pt 5d": {"electrons_per_atom": 9.2, "centre_eV": -3.37, "lower_mark_eV": -5.1, "upper_mark_eV": -1.7}, "Sn 5s": {"electrons_per_atom": 1.5, "centre_eV": -8.38, "lower_mark_eV": -10.0, "upper_mark_eV": -2.3}, "Sn 5p": {"electrons_per_atom": 3.2, "centre_eV": -3.82, "lower_mark_eV": -6.4, "upper_mark_eV": -0.7}}, "states_at_the_fermi_level_per_eV_per_atom": 0.46, "mean_states_per_eV_per_atom_in_ranges_from_the_fermi_level": {"−1.5 to 0 eV": 0.41, "−0.3 to 0 eV": 0.39, "0 to 0.3 eV": 0.5, "0 to 1.5 eV": 0.42}, "shares_at_the_fermi_level_percent": {"Pt 5d": 29, "Ca 3d": 24, "Sn 5p": 15, "Sn 5s": 3, "the rest": 30}, "states_at_the_fermi_level_per_eV_per_atom_of_its_element": {"Ca 3d": 0.33, "Pt 5d": 0.27, "Sn 5s": 0.076, "Sn 5p": 0.41}}, "structure": {"cell": {"a": 5.66, "c": 12.925}, "sites": [["Ca", "6c", 0, 0, 0.3759], ["Pt", "9d", 0.5, 0, 0.5], ["Sn", "3a", 0, 0, 0]], "relaxed_in": "r²SCAN", "starting_structure": "a calculated one from the Alexandria database"}, "ground_state": {"method": "r²SCAN", "program": "our DFT code", "energy_above_hull_meV_per_atom": 39, "magnetic_order": "none"}, "notes_on_the_results": {"notes": ["Within 1.5 eV of the Fermi level the density of states, per eV and atom and averaged over about 0.1 eV, is highest (0.59) at the lower end of that range. Within 1.5 eV of the Fermi level it is lowest (0.27) at −0.95 eV."]}, "run_times": {"this_property": ["Our DFT code, r²SCAN single point with density of states, 2 runs (6 atoms, 8×8×8 k-mesh, 14×14×14 k-mesh for the density of states): 12 to 13 s each on 16 vCPUs (AMD EPYC).", "Of these, the runs added for the analysis of the shells (methods run: r²SCAN) used 3.2 vCPU-minutes.", "Of these, the runs added for the analysis of the Fermi level (methods run: r²SCAN) used 3.5 vCPU-minutes.", "A calculation may also rest on runs that weren't added for it."]}}